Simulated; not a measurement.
{"formula": "C7H9NO3", "space_group": "P2_1/c", "property": "relaxed structure and formation energy", "method": {"name": "r²SCAN+rVV10", "program": "dft", "known_error": "On molecular and organic crystals with hydrogen in our tests, none with a Hubbard U, it put 14 formation energies 0.1 eV per atom below their measured enthalpies, and made volumes 5% too small, on average. Its competing phases and elements may have used any of our builds. Put on one zero, their energies agreed within 0.13 meV per atom in nine of ten, but about one magnetic run in fifty ended in another state."}, "notes": ["The hull is built from a list of measured and predicted phases of these elements, in the same method. Most of those were relaxed by a learned potential and then loosely by DFT, which in a few left the potential's cell as it was.", "The formation energy leaves out zero-point energy, which matters with so much hydrogen, and in our tests those of compounds rich in N–H bonds lay 0.06 to 0.19 eV per atom below their measured enthalpies.", "The cohesive energy is relative to free atoms, and not to free molecules.", "An organic compound can lie far above the hull and still keep, since its bonds change only over high barriers.", "The groups are judged by their atoms' distances, and leave out bonds to metals.", "A label such as C1 counts that element's sites, in the structure's order.", "The formation energy is relative to graphite, H₂ molecules, O₂ molecules and N₂ molecules.", "Our list of phases has no other structure of this formula, so none was compared.", "In a crystal of molecules, the gap in r²SCAN+rVV10 was typically 35 to 45% narrower than by G₀W₀ in our tests."], "values": {"formation_energy_eV_per_atom": -0.435, "energy_above_hull_meV_per_atom": 122, "cohesive_energy_eV_per_atom": 4.85, "band_gap_eV": 3.54, "gap_is_direct": true, "least_direct_gap_eV": 3.54, "density_g_per_cm3": 1.43, "volume_Å3_per_atom": 9.02, "magnetic_order": "none", "covalent_groups_of_non_metals_per_formula_unit": {"C7H5O3": 1, "NH4": 1}, "dimensions_of_bonding": 0, "is_polar": false, "nearest_neighbours_Å": {"H–O": 1.01, "H–N": 1.02, "C–H": 1.08, "C–O": 1.25, "C–C": 1.38}, "neighbours": {"C1, C3, C5 and C6": "1 H at 1.08 to 1.09 Å and 2 C at 1.38 to 1.40 Å (C–C–C 119 to 121°)", "C2": "2 O at 1.25 and 1.28 Å (123° apart) and 1 C at 1.49 Å", "C4": "3 C (1 at 1.40, 1 at 1.41 and 1 at 1.49 Å)", "C7": "1 O at 1.34 Å and 2 C at 1.40 and 1.41 Å", "H1, H3, H5 and H8": "1 C at 1.08 to 1.09 Å", "H2": "1 N at 1.02 Å, facing 1 O at 2.37 Å (N–H···O 125°)", "H4 and H6": "1 N at 1.04 to 1.05 Å, facing 1 O at 1.74 to 1.75 Å (N–H···O 163 to 169°)", "H7": "1 N at 1.03 Å, facing 1 O at 1.77 Å (N–H···O 157°)", "H9": "1 O at 1.01 Å, facing 1 O at 1.55 Å (O–H···O 152°)", "O1 and O2": "1 C at 1.25 to 1.28 Å", "O3": "1 H at 1.01 Å and 1 C at 1.34 Å", "N": "4 H at 1.02 to 1.05 Å"}, "lowest_mixture_of_other_formulas": [{"formula": "NH3·H2O", "space_group": "Pbca", "share_of_atoms": 0.35, "formation_energy_eV_per_atom": -0.675}, {"formula": "C", "share_of_atoms": 0.35}, {"formula": "H2O", "space_group": "R-3", "share_of_atoms": 0.3, "formation_energy_eV_per_atom": -1.067, "structure_is_from": "the Materials Project"}], "energy_above_that_mixture_meV_per_atom": 122}, "structure": {"cell": {"a": 6.035, "b": 19.701, "c": 7.591, "beta": 126.93}, "sites": [["C", "4e", 0.0142, 0.153, 0.1017], ["C", "4e", 0.0678, 0.5653, 0.6725], ["C", "4e", 0.0809, 0.6997, 0.3209], ["C", "4e", 0.1699, 0.6161, 0.5914], ["C", "4e", 0.366, 0.7107, 0.4399], ["C", "4e", 0.4474, 0.1749, 0.8682], ["C", "4e", 0.4578, 0.6273, 0.709], ["H", "4e", 0.0631, 0.2265, 0.3324], ["H", "4e", 0.1248, 0.589, 0.1925], ["H", "4e", 0.2344, 0.1434, 0.1923], ["H", "4e", 0.2146, 0.5091, 0.2867], ["H", "4e", 0.2257, 0.1821, 0.7753], ["H", "4e", 0.2291, 0.5381, 0.0786], ["H", "4e", 0.4605, 0.5639, 0.3397], ["H", "4e", 0.441, 0.7471, 0.3794], ["H", "4e", 0.4688, 0.0635, 0.5787], ["O", "4e", 0.1858, 0.0517, 0.9386], ["O", "4e", 0.2488, 0.5375, 0.858], ["O", "4e", 0.3547, 0.0929, 0.6065], ["N", "4e", 0.2558, 0.5503, 0.2231]], "relaxed_in": "r²SCAN+rVV10", "before_relaxation": {"source": "a measured one from the Crystallography Open Database", "space_group": "P2_1/c", "cell": {"a": 6.077, "b": 20.089, "c": 7.749, "beta": 127.12}, "sites": [["C", "4e", 0.0015, 0.1532, 0.0825], ["C", "4e", 0.0701, 0.5664, 0.6821], ["C", "4e", 0.0968, 0.6994, 0.3462], ["C", "4e", 0.1786, 0.6166, 0.6073], ["C", "4e", 0.3798, 0.7103, 0.4674], ["C", "4e", 0.4369, 0.1748, 0.8447], ["C", "4e", 0.4641, 0.6278, 0.7264], ["H", "4e", 0.025, 0.2241, 0.283], ["H", "4e", 0.14, 0.584, 0.203], ["H", "4e", 0.201, 0.1449, 0.165], ["H", "4e", 0.225, 0.5162, 0.288], ["H", "4e", 0.235, 0.179, 0.753], ["H", "4e", 0.235, 0.5433, 0.103], ["H", "4e", 0.439, 0.5624, 0.338], ["H", "4e", 0.451, 0.7423, 0.412], ["H", "4e", 0.455, 0.066, 0.571], ["O", "4e", 0.1814, 0.0528, 0.9341], ["O", "4e", 0.2457, 0.5398, 0.8666], ["O", "4e", 0.3484, 0.0935, 0.5904], ["N", "4e", 0.2566, 0.5505, 0.2302]]}}, "measured": ["Measured at 150 K: a = 6.077 Å, b = 20.089 Å, c = 7.749 Å and β = 127.12° (Klepeis et al., Acta Crystallographica E, 2009; COD 2223203). The relaxed volume is 4.4% smaller. In the measured cell, the relaxed fractional coordinates put every atom but H within 0.18 Å of its measured place, and every H within 0.31 Å. A measured place of H is often rough, above all where it was found with X-rays, which hardly see H and put it too near the atom that it is bonded to."], "notes_on_the_results": {"notes": ["DFT reaches this structure both by itself and after a learned potential has taken the relaxation's first steps. No distortion of lower symmetry was looked for, except any that an order of spins or orbitals brings, so the crystal may be unstable against one.", "The strongest bonds, judged by their lengths, form separate C₇H₅O₃ and NH₄ groups, and the shortest contact between those is H–O at 1.74 Å. Between atoms other than H it is O–N at 2.75 Å.", "No moments survive from a start with parallel spins.", "The band gap is direct, at a point near k = (0.32, 0, −0.36). The conduction bands are as low at a point near k = (0.4, 0, −0.6), to within 0.01 eV. Here k is in the reciprocal axes of the conventional cell."]}, "run_times": {"relaxation_and_ground_state": ["The learned potential PET-MAD, first guess at the structure, which DFT may not use (80 atoms): 32 s on 4 vCPUs (AMD EPYC).", "r²SCAN+rVV10 single point, 2 runs (80 atoms, 16 k-points, spin-polarised): 10 s each on 16 vCPUs (AMD EPYC).", "r²SCAN+rVV10 relaxation, 5 runs (80 atoms): from 14 s (50 k-points, 2 steps) to 28 s (10 k-points, 9 steps) on 16 vCPUs, summing to 1.7 min.", "r²SCAN+rVV10 single point with band energies, 3 runs (80 atoms, 16 k-points): from 14 s (bands at 10 k-points) to 33 s (bands at 42 k-points) on 16 vCPUs (Intel Xeon), summing to 71 s.", "Together these used 54 vCPU-minutes."]}}